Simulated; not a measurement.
{"formula": "CaNb2O6", "space_group": "Pbcn", "property": "the gap in a hybrid whose share of exact exchange follows the crystal's screening", "method": {"name": "a dielectric-dependent hybrid, starting from the crystal as relaxed in r²SCAN", "program": "dft", "run_in": "DD-r²SCANH with spin–orbit coupling", "in_general": "DD-r²SCANH is r²SCAN with a share 1/ε∞ of exact exchange at every range. Elements beyond Ni bring spin–orbit coupling, except beside some lanthanides. Zero-point motion, narrowing wide gaps by up to 1 eV, is omitted. Allowing for both, over 39 solids (Riemelmoser et al., 2026, Nat. Commun. 17, 8323) its mean error was 0.1 eV for gaps under 4.5 eV and 0.4 above. HSE06 rivals it only below 2 eV. The DFT code gives the permittivity and the levels, and our own scripts find the band edges among them.", "caveats": ["This hybrid has no fitted number, but its authors chose r²SCAN as its base by agreement with measured band gaps, and this crystal may have been among those compared."]}, "notes": ["The DFT code calculated the crystal as relaxed in r²SCAN, with no atom moved, in the dielectric-dependent hybrid DD-r²SCANH, which here is r²SCAN with 22.9% exact exchange at every range."], "structure": {"cell": {"a": 15.001, "b": 5.784, "c": 5.218}, "sites": [["Ca", "4c", 0, 0.2221, 0.25], ["Nb", "8d", 0.1651, 0.3138, 0.7009], ["O", "8d", 0.0884, 0.0986, 0.5954], ["O", "8d", 0.0997, 0.4304, 0.9916], ["O", "8d", 0.243, 0.3599, 0.3766]], "relaxed_in": "r²SCAN", "starting_structure": "a measured one from the Crystallography Open Database"}, "values": {"band_gap_by_DD-r²SCANH_in_eV": 6.23, "excess_of_the_least_direct_gap_over_the_band_gap_by_DD-r²SCANH_in_eV": 0.08, "electronic_permittivity_by_r²SCAN": 4.37}, "notes_on_the_results": {"notes": ["That share is the inverse of the electronic permittivity, which by perturbation theory in r²SCAN is 4.37, the mean of the principal values 4.19, 4.22 and 4.70.", "Band gap in DD-r²SCANH, with spin–orbit coupling: 6.23 eV, indirect, from a point near k = (0, 0, 0.32) to Γ. The least direct gap is 6.31 eV, at Γ. Without the coupling the band gap is 6.24 eV. Here k is in the reciprocal axes of the conventional cell."]}, "run_times": {"this_calculation": ["r²SCAN DFPT permittivity and Born charges with their ground state (36 atoms, 24 k-points, 96-point k-mesh for the field's response in a reduced basis): 5.3 min on 16 vCPUs (AMD EPYC).", "r²SCAN-based global hybrid single point with band energies (36 atoms, 12 k-points, bands at 7 k-points): 4.0 min on 16 vCPUs (AMD EPYC).", "r²SCAN+SOC single point with band energies (36 atoms, 18 k-points, with a search for the band edges over many further k-points): 26 min on 16 vCPUs (AMD EPYC).", "r²SCAN-based global hybrid+SOC single point with band energies (36 atoms, 12 k-points, bands at 1 k-point): 15 min on 8 vCPUs (AMD EPYC).", "Together these used 11 vCPU-hours."]}}